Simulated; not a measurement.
{"formula": "Zr2GaP", "space_group": "P2_1/m", "property": "Bader charges", "method": {"name": "r²SCAN, with Bader's analysis of the density", "program": "our DFT code", "known_error": "In our tests on over 100 crystals, our DFT code's and VASP's mean charges of an element differed by 0.01 e in the median, and by about 0.3 e at most, in perchlorates, where our DFT code's match a calculation with all the electrons."}, "notes": ["A Bader charge is not an oxidation state: in a salt it's usually smaller, and in an alloy it also counts how the atoms share the space.", "Our own script averages the atoms' charges, and gives any maximum of the density on a bond between two like atoms of a non-metal or metalloid to those atoms.", "Electrons between the atoms, as in an electride, count as an atom's unless the density has a maximum there."], "structure": {"cell": {"a": 5.357, "b": 3.735, "c": 7.568, "beta": 110.22}, "sites": [["Zr", "2e", 0.1993, 0.25, 0.4196], ["Zr", "2e", 0.7298, 0.25, 0.9365], ["Ga", "2e", 0.6167, 0.25, 0.2924], ["P", "2e", 0.1266, 0.25, 0.793]], "relaxed_in": "r²SCAN", "starting_structure": "a calculated one from the Alexandria database"}, "values": {"mean_charges_e": {"Zr": 1.34, "Ga": -0.94, "P": -1.73}, "mean_basin_volumes_Å3": {"Zr": 15.3, "Ga": 19.4, "P": 21.1}}, "ground_state": {"method": "r²SCAN", "program": "our DFT code", "energy_above_hull_meV_per_atom": 97, "magnetic_order": "none"}, "notes_on_the_results": {"notes": ["The remaining notes are on the crystal's structure and ground state.", "The crystal lies 97 meV per atom above another structure of this formula, one built by analogy with a form of La₂GaP, in space group Cmcm."]}, "run_times": {"this_property": ["Our DFT code, r²SCAN single point with Bader charges (8 atoms, 630 k-points): 22 s on 16 vCPUs (Intel Xeon)."]}}